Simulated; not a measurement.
{"formula": "TiO(SeO4)", "space_group": "Pnma", "property": "spin–orbit splittings at the band edges", "method": {"name": "r²SCAN with spin–orbit coupling", "program": "dft", "known_error": "In our tests on 11 semiconductors with no atom heavier than tellurium, r²SCAN's split-off energies were typically 5% under the measured ones (in Carrier and Wei, arXiv:cond-mat/0403409), while its gaps are usually too narrow, and its spin splittings have had only one test against measurement (Sakano et al., arXiv:1205.3005)."}, "notes": ["The bands, and so the gap, were made self-consistent with spin–orbit coupling, with no atom moved.", "The crystal has an inversion, which with time reversal keeps every level twofold, so no band's spins are split.", "Coordinates of k are in the reciprocal axes of the conventional cell.", "The remaining notes are on the crystal's structure and ground state.", "The gap in r²SCAN is typically 20 to 30% too narrow, by our tests."], "caution": "The crystal's structure or ground state is in some doubt; see the notes after the results.", "structure": {"cell": {"a": 11.47, "b": 5.398, "c": 6.745}, "sites": [["Ti", "4c", 0.0528, 0.25, 0.1485], ["Se", "4c", 0.3455, 0.25, 0.977], ["O", "4a", 0, 0, 0], ["O", "4c", 0.2037, 0.25, 0.0048], ["O", "4c", 0.4019, 0.25, 0.2004], ["O", "8d", 0.119, 0.0025, 0.3605]], "relaxed_in": "r²SCAN", "starting_structure": "a guess, made by putting other elements into another crystal's structure, and relaxing or resizing it with learned potentials"}, "values": {"r²SCAN_gap_without_the_coupling_eV": 2.73, "r²SCAN_gap_with_the_coupling_eV": 2.73, "valence_top_at": "zone-boundary point k = (0.5, 0, 0.5)", "conduction_bottom_at": "near k = (0.33, 0, 0)", "valence_spin_splitting_meV": 0, "valence_spin_splitting_coefficient_α_eV_Å": 0, "conduction_spin_splitting_meV": 0, "conduction_spin_splitting_coefficient_α_eV_Å": 0}, "ground_state": {"method": "r²SCAN", "program": "dft", "energy_above_hull_meV_per_atom": 38, "magnetic_order": "none"}, "notes_on_the_results": {"notes": ["Without the coupling, neither edge is a threefold level that lies clear of the other bands, so no split-off energy is given.", "The remaining notes are on the crystal's structure and ground state.", "Another structure of this formula, one built by analogy with a form of TiSO₅, in space group C2/c, lies 19 meV per atom below the crystal."]}, "run_times": {"this_property": ["r²SCAN+SOC single point with band energies (28 atoms, 24 k-points, with a search for the band edges over many further k-points): 23 s on 16 vCPUs (AMD EPYC)."]}}